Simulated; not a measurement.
{"formula": "LiAsF6·H2O", "space_group": "Imma", "property": "band gap", "method": {"name": "HSE06, without phonons or spin–orbit coupling, but for the values that name the coupling", "program": "dft"}, "values": {"band_gap_eV": 7.1, "gap_type": "direct", "valence_top_at": "Γ", "conduction_bottom_at": "Γ", "least_direct_gap_eV": 7.1, "band_gap_with_spin_orbit_eV": 7.1}, "structure": {"cell": {"a": 7.406, "b": 10.491, "c": 6.129}, "sites": [["Li", "4c", 0.25, 0.25, 0.25], ["H", "8h", 0, 0.1766, 0.5143], ["As", "4a", 0, 0, 0], ["O", "4e", 0, 0.25, 0.4181], ["F", "8h", 0, 0.0293, 0.7221], ["F", "16j", 0.1663, 0.1157, 0.035]], "relaxed_in": "r²SCAN", "starting_structure": "a calculated one from the Materials Project"}, "ground_state": {"method": "r²SCAN", "program": "dft", "energy_above_hull_meV_per_atom": 0, "band_gap_eV": 5.68, "magnetic_order": "none"}, "notes_on_the_results": {"notes": ["Spin–orbit coupling doesn't change the gap in r²SCAN on this structure, and so is taken not to change HSE06's."], "on_the_method": {"known_error": "In our tests on 19 crystals other than halides to which it gave over 6 eV, HSE06 missed the measured gap, mostly an edge of absorption, by 0.65 eV on average, and was usually too narrow."}}, "run_times": {"this_property": ["HSE06 single point with band energies (22 atoms, 3×3×3 k-mesh, bands at 5 k-points): 19 s on 16 vCPUs (AMD EPYC).", "r²SCAN+SOC single point with band energies (22 atoms, 45 k-points, with a search for the band edges over many further k-points): 18 s on 16 vCPUs (AMD EPYC).", "Together these used 9.9 vCPU-minutes.", "Of these, the runs added for a study of the band edges with spin–orbit coupling (methods run: r²SCAN+SOC) used 4.8 vCPU-minutes.", "A calculation may also rest on runs that weren't added for it."]}}